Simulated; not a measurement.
{"formula": "NaRu(CO3)2", "space_group": "R-3", "property": "a calculation that gave no result", "of": {"calculation": "magnetocrystalline anisotropy", "settings": {"functional": "r2SCAN", "self-consistent": false}}, "method": {"name": "magnetocrystalline anisotropy, for the crystal as relaxed in r²SCAN", "program": "dft"}, "notes": ["The remaining notes are on the crystal's structure and ground state.", "r²SCAN can choose the wrong magnetic order, or give one to a crystal that really has none."], "caution": "The crystal's structure or ground state is in some doubt; see the notes after the results.", "structure": {"cell": {"a": 4.751, "c": 15.96}, "sites": [["Na", "3a", 0, 0, 0], ["Ru", "3b", 0, 0, 0.5], ["C", "6c", 0, 0, 0.2379], ["O", "18f", 0.0157, 0.2781, 0.2391]], "relaxed_in": "r²SCAN", "starting_structure": "a calculated one from the Alexandria database"}, "ground_state": {"method": "r²SCAN", "program": "dft", "energy_above_hull_meV_per_atom": 1, "magnetic_order": "antiferromagnetic"}, "notes_on_the_results": {"notes": ["The anisotropy is not settled, since second variation couldn't be solved, and self-consistent runs alone aren't made for an order of so low a symmetry. The finest k-mesh has 90 points, with a smearing of 0.05 eV.", "The remaining notes are on the crystal's structure and ground state.", "Without a U, the gap in r²SCAN of a compound with moments on an open d shell can be several times too narrow.", "The ground state leaves out spin–orbit coupling, which is strong on Ru, and can change or remove the moments, and with them the order and any gap."]}, "run_times": {"this_calculation": ["r²SCAN single point with force-theorem magnetic anisotropy, stopped by an error (20 atoms, 90 k-points, spin-polarised): 34 s on 16 vCPUs (AMD EPYC).", "r²SCAN single point (20 atoms, 90 k-points, spin-polarised): 14 s on 16 vCPUs (AMD EPYC).", "pymatgen, Ewald sums of magnetic dipoles: 1 s on 4 vCPUs (AMD EPYC).", "Together these used 13 vCPU-minutes."]}}